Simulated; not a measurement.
{"formula": "CaTe", "space_group": "Fm-3m", "property": "the elastic constants, and the bulk, shear and Young's moduli, in a hybrid", "method": {"name": "small strains in a hybrid, starting from the crystal as relaxed in PBE0", "program": "dft", "run_in": "PBE0", "as_run": ["The DFT code strained the relaxed crystal in PBE0. Its stresses are corrected for a coarse k-mesh by runs of r²SCAN."], "in_general": "The crystal is strained slightly along each independent direction, in the hybrid that relaxed it and its own magnetic order. Each cell's atoms are relaxed on a coarse k-mesh, and r²SCAN's change of stress on a fine one corrects for that, except in a magnetic or correlated insulator, or where a strain nearly closes r²SCAN's gap. The moduli are Hill's means at 0 K. The DFT code relaxes the crystal and each strained cell's atoms, and gives the stresses. Our own scripts combine them and fit the constants."}, "notes": ["The DFT code strained the relaxed crystal in PBE0. Its stresses are corrected for a coarse k-mesh by runs of r²SCAN."], "values": {"bulk_modulus_in_GPa": 39, "shear_modulus_in_GPa": 26, "Young's_modulus_in_GPa": 63}, "structure": {"cell": {"a": 6.381}, "sites": [["Ca", "4a", 0, 0, 0], ["Te", "4b", 0.5, 0.5, 0.5]], "relaxed_in": "PBE0", "starting_structure": "a measured one from the Crystallography Open Database"}, "notes_on_the_results": {"notes": ["Elastic constants in GPa (atoms relaxed under strains of about 1%): C₁₁ = 88.0, C₁₂ = 15.0, C₄₄ = 20.1.", "A polycrystal, by Hill's mean: bulk modulus 39.3 GPa, shear modulus 25.6 GPa, Young's modulus 63.1 GPa, Poisson's ratio 0.23.", "Held at the hybrid's lattice and not its own, and with its atoms relaxed, r²SCAN gives a bulk modulus of 40.0 GPa and a shear modulus of 26.5 GPa."]}, "run_times": {"this_calculation": ["r²SCAN relaxation in a fixed cell for the elastic constants, 3 runs (2 atoms, 7×7×7 k-mesh, 1 step): 2 to 4 s each on 4 vCPUs (AMD EPYC), summing to 10 s.", "PBE0 relaxation in a fixed cell for the elastic constants, 2 runs (2 atoms, 4×4×4 k-mesh, 1 step): 4 s each on 16 vCPUs (AMD EPYC).", "r²SCAN single point for the elastic constants, 4 runs (2 atoms): from 1 s (4×4×4 k-mesh) to 2 s (7×7×7 k-mesh) on 4 vCPUs (AMD EPYC), summing to 6 s.", "Together these used 3.2 vCPU-minutes."]}}